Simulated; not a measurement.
{"formula": "ZnPdTeO6", "space_group": "P-31c", "property": "electronic permittivity and Born charges", "method": {"name": "HSE06 perturbation theory, with the ions held, on the structure from r²SCAN", "program": "dft", "known_error": "In our tests of HSE06 on 19 crystals without moments, the electronic permittivity was typically 2% from the measured one, and at worst 35% too low."}, "notes": ["The indices and the reflectance, at normal incidence, hold well below the gap and above the vibrations, and the polarisability is by Clausius and Mossotti's relation. A single permittivity is a mean over directions, and the single index and the reflectance follow from the mean electronic permittivity. The principal indices are listed lowest first, and the birefringence is their spread.", "Tensors have x along a and y in the plane of a and b, and a Born tensor is that of the atom at its site's listed position, with a row for each direction of the field.", "The structure's stability wasn't tested in HSE06.", "The values leave out spin–orbit coupling.", "The remaining notes are on the crystal's structure and ground state.", "The gap of an oxide of Zn, Cd, In or tetravalent Sn in r²SCAN is often half the real one."], "values": {"electronic_permittivity": 5.21, "refractive_index": 2.28, "principal_refractive_indices": [1.979, 2.419, 2.419], "birefringence": 0.44, "reflectance_below_the_gap": 0.153, "electronic_polarisability_Å3_per_formula_unit": 14.0, "electronic_permittivity_tensor": [[5.85, 0, 0], [0, 5.85, 0], [0, 0, 3.92]], "born_charges_e": [{"site": "Zn", "mean": 2.94, "tensor": [[2.77, 0.35, 0], [-0.35, 2.77, 0], [0, 0, 3.29]]}, {"site": "Pd", "mean": 2.94, "tensor": [[3.62, 0, 0], [0, 3.62, 0], [0, 0, 1.59]]}, {"site": "Te", "mean": 5.1, "tensor": [[6.3, 0, 0], [0, 6.3, 0], [0, 0, 2.72]]}, {"site": "O", "mean": -1.83, "tensor": [[-2.68, -0.54, 0.41], [-0.11, -1.55, -0.39], [0.43, -0.41, -1.26]]}]}, "structure": {"cell": {"a": 5.09, "c": 8.953}, "sites": [["Zn", "2b", 0, 0, 0], ["Pd", "2c", "1/3", "2/3", 0.25], ["Te", "2d", "2/3", "1/3", 0.25], ["O", "12i", 0.0083, 0.3547, 0.6316]], "relaxed_in": "r²SCAN", "starting_structure": "a calculated one from the Alexandria database"}, "ground_state": {"method": "r²SCAN", "program": "dft", "energy_above_hull_meV_per_atom": 0, "magnetic_order": "none"}, "run_times": {"this_property": ["HSE06 single point (18 atoms, 32 k-points): 19 s on 16 vCPUs (AMD EPYC).", "HSE06 DFPT permittivity and Born charges with their ground state (18 atoms, 32 k-points, further k-points of its own for the field's response): 64 s on 16 vCPUs (AMD EPYC).", "Together these used 22 vCPU-minutes."]}}